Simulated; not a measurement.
{"formula": "BiSnSbO6", "space_group": "P312", "property": "point defect", "of": {"defect": "Sb on Sn's site"}, "method": {"name": "DD-RSH-CAM supercell at one k-point, with the atoms held where r²SCAN left them after a search in PBEsol, and corrected for its size", "program": "VASP 6.6.1, with our DFT code for the band gap and the permittivities, and pydefect 0.10.1 for the correction"}, "notes": ["Charges from +1 to −1 were calculated, in a supercell of 72 atoms whose images lie 9.9 Å apart. There, at one mean-value k-point, away from Γ, VASP relaxed ten defect structures with PBEsol, and then, with r²SCAN, the best at each charge that the defect held. A relaxation stops, often at its first step in the second functional, once it is predicted to gain under 4 meV more in the first or 8 meV in the second, and that gain is counted. One that runs out of steps may have up to 50 meV left. The size correction (after Kumagai and Oba) uses a static permittivity of 23 to 25 by axis.", "VASP then ran DD-RSH-CAM on four of the defect's structures and on the perfect cell, with the atoms held. Those are the states that were stable in r²SCAN or might become so, and the hybrid hasn't tested any other charge. The valence-band top is the perfect cell's highest level, moved by r²SCAN's step from its k-point to the true top, and the gap of 4.2 eV is DD-RSH-CAM's by our DFT code. These values leave out spin–orbit coupling, which narrows the ground state's gap by 0.39 eV. DD-RSH-CAM's share of exact exchange falls from 100% at short range to 21% at long range, which is the inverse of the crystal's electronic permittivity, and is half way between at 0.4 Å.", "Only the nearest neighbours are listed, so longer bonds may be left out.", "In our tests on nine oxides of Zn, Cd or main-group metals, DD-RSH-CAM's gap was always wider than the measured one, by 0.7 eV on average. So this gap may be too wide, and levels may lie nearer one edge or both than is given.", "The remaining notes are on the crystal's structure and ground state.", "With spin–orbit coupling a gap in r²SCAN is usually too narrow, so it needn't be nearer the real one than the gap without."], "caution": "Some of these results are doubtful; see the notes after them.", "structure": {"cell": {"a": 5.357, "c": 4.965}, "sites": [["Bi", "1a", 0, 0, 0], ["Sn", "1d", "1/3", "2/3", 0.5], ["Sb", "1f", "2/3", "1/3", 0.5], ["O", "6l", 0.3697, 0.01, 0.2791]], "relaxed_in": "r²SCAN", "starting_structure": "a calculated one, made by putting other elements into a structure from the Materials Project or the Crystallography Open Database and relaxing it with the learned potential PET-OMat"}, "values": {"host_band_gap_eV": 4.21, "stable_charges": null, "transition_levels": [{"charges": "+1/-1", "above_valence_band_eV": null, "below_conduction_band_eV": null}]}, "ground_state": {"method": "r²SCAN", "program": "our DFT code", "energy_above_hull_meV_per_atom": 30, "magnetic_order": "none"}, "notes_on_the_results": {"notes": ["As the Fermi level rises through the gap, the defect's charge seems to go from +1 to −1. (+1/−1) isn't settled: at a charge of 0, the study in r²SCAN, with self-interaction taken out, traps its electron, and the hybrid binds it less than that study does, and by under 0.6 eV if at all, on a structure from that study. Whatever that state's energy, the charges +1 and −1 cross 3.77 eV above the valence-band top and 0.44 eV below the conduction-band bottom, so the donor level is at least that deep. The charge of −1 may not be stable at all, since the state at a charge of 0 may lie lower.", "Counting from the valence-band top, the study from r²SCAN's energies, in HSE06's gap of 3.4 eV, has (+1/0) at 2.97 eV; (0/−1) at 3.08 eV. That puts (+1/0) 0.47 eV and (0/−1) 0.36 eV below HSE06's conduction-band bottom. That study's energy at a charge of 0 isn't plain r²SCAN's, whose self-interaction tends to spread a carrier. The trapped electron's energy is taken from its orbital, as calculated in the same structure without that carrier. Not all of that study's levels are settled.", "At a charge of +1, it has 6 O at 2.00 Å, where Sn had 6 O at 2.07 Å. At a charge of −1, it has 6 O at 2.15 to 2.33 Å, where Sn had 6 O at 2.07 Å, and lies 0.3 Å off the site.", "At a charge of −1, DD-RSH-CAM leaves a force of 1.1 eV/Å, net of any in the perfect cell, on an atom, so that state might gain up to some tenths of an eV by relaxing. With self-interaction taken out, the study in r²SCAN traps an electron 0.47 eV from the conduction-band bottom, at a charge of 0. Methods can differ by half an eV or more on such a carrier, even on one structure.", "These further numbers aren't settled. A state at a charge of 0 isn't counted, since a carrier is bound less than in r²SCAN with its self-interaction taken out. If it is counted, then by DD-RSH-CAM's own states, at +1, 0 and −1, (+1/0) lies 0.06 eV inside the conduction band.", "Another form of this crystal is 1 meV per atom lower, so this one may be unstable to a distortion that this supercell can't hold.", "The remaining notes are on the crystal's structure and ground state.", "Without spin–orbit coupling, a wide gap in r²SCAN of an oxide of Bi is typically within about 10% of the measured edge of absorption."], "on_the_method": {"known_error": "This sort of defect wasn't checked systematically, but donors' levels deeper than 0.1 eV were 0.4 eV from measured ones on average, and anion vacancies' 0.2 eV."}}, "run_times": {"this_property": ["Our DFT code, r²SCAN DFPT permittivity and Born charges with their ground state (9 atoms, 96 k-points, further k-points of its own for the field's response): 19 s on 4 vCPUs (Intel Xeon 6975P-C).", "Our DFT code, RPA@r²SCAN dielectric matrix at one q-point with its ground state (9 atoms, 2×2×2 k-mesh, 1,108 empty bands, 150 eV screening cutoff): 18 s on 16 vCPUs (Intel Xeon).", "Our DFT code, DD-RSH-CAM single point (9 atoms, 96 k-points): 42 s on 16 vCPUs (Intel Xeon).", "Our DFT code, DD-RSH-CAM's screened stand-in single point with band energies (9 atoms, 96 k-points, bands at 2 k-points): 89 s on 16 vCPUs (Intel Xeon).", "Our DFT code, r²SCAN single point (9 atoms, 96 k-points): 7 s on 4 vCPUs (AMD EPYC).", "Our DFT code, HSE06 single point with band energies (9 atoms, 96 k-points, bands at 2 k-points): 46 s on 16 vCPUs (Intel Xeon).", "Our DFT code, r²SCAN single point with band energies (9 atoms, 150 k-points, bands at 4 k-points): 14 s on 4 vCPUs (Intel Xeon).", "Our DFT code, r²SCAN DFPT Γ-point phonons, permittivity and Born charges with their ground state (9 atoms, 96 k-points, further k-points of its own for the field's response): 39 s on 16 vCPUs (Intel Xeon).", "pydefect, finite-size charge corrections, 17 runs: 2 to 5 s each on 4 vCPUs (AMD EPYC), summing to 57 s.", "Its runs, timed or not, include those on the perfect crystal, and the semilocal search for the defect's structures."]}}